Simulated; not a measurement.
{"formula": "Y(CO3)(OH)", "space_group": "P2_12_12_1", "property": "effective masses", "method": {"name": "r²SCAN without spin–orbit coupling or phonons, as the bare bands' conductivity masses, averaged over each edge's carriers at 300 K", "program": "The DFT code and BoltzTraP2 26.3.1"}, "notes": ["A carrier's mass is the harmonic mean over directions.", "The distance to the next band is the least at one k-point, among the states within 0.1 eV of the edge.", "Coordinates of k are in the reciprocal axes of the conventional cell.", "The remaining notes are on the crystal's structure and ground state.", "The gap in r²SCAN is typically 20 to 30% too narrow, by our tests."], "caution": "Some of these results are doubtful; see the notes after them.", "structure": {"cell": {"a": 4.807, "b": 6.979, "c": 8.497}, "sites": [["Y", "4a", 0.0187, 0.1189, 0.1642], ["H", "4a", 0.1223, 0.2547, 0.4659], ["C", "4a", 0.0062, 0.0473, 0.8314], ["O", "4a", -0.0025, 0.2988, 0.3839], ["O", "4a", 0.0244, 0.4457, 0.7919], ["O", "4a", 0.2029, 0.6095, 0.5901], ["O", "4a", 0.2472, 0.9196, 0.3833]], "relaxed_in": "r²SCAN", "starting_structure": "a calculated one from the Alexandria database"}, "values": {"electron_mass_mₑ": 5.2, "electron_masses_by_direction_mₑ": {"along c": 3.8, "along a": 4.4, "along b": 11}, "electron_density_of_states_mass_mₑ": 7.9, "effective_density_of_conduction_states_at_300_K_per_cm3": 5.6e+20, "conduction_bottom_at": "near k = (0.38, 0, 0)", "distance_to_the_next_conduction_band_eV": 0.0, "hole_mass_mₑ": 3.2, "hole_masses_by_direction_mₑ": {"along a": 1.3, "along b": 8.0, "along c": 17}, "hole_density_of_states_mass_mₑ": 4.6, "effective_density_of_valence_states_at_300_K_per_cm3": 2.5e+20, "valence_top_at": "Γ", "distance_to_the_next_valence_band_eV": 0.0}, "ground_state": {"method": "r²SCAN", "program": "dft", "energy_above_hull_meV_per_atom": 0, "magnetic_order": "none"}, "notes_on_the_results": {"on_the_method": {"known_error": "We have no test on bands as narrow as its electrons' and holes', whose masses depend strongly on the functional, and whose real carriers often hop as small polarons."}}, "run_times": {"this_property": ["r²SCAN single point with band energies, 5 runs (28 atoms, 36 k-points): from 9 s (bands at 45 k-points) to 69 s (bands at 320 k-points) on 16 vCPUs, summing to 3.4 min.", "BoltzTraP2, band interpolation and Boltzmann transport (28 atoms, 8 bands, 501 irreducible k-points): 6 s on 4 vCPUs (AMD EPYC).", "Together these used 55 vCPU-minutes."]}}